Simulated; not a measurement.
{"formula": "Zn5Se4S", "space_group": "P3m1", "property": "Seebeck coefficient against doping and temperature", "of": {"carriers": "electrons"}, "method": {"name": "Boltzmann equation at a constant relaxation time, on HSE06's bands with spin–orbit coupling, as our own script fitted them to its levels and r²SCAN's", "program": "The DFT code and BoltzTraP2 26.3.1", "known_error": "In our only tests with gaps over 1 eV in r²SCAN, on three oxides and TiCoSb, whose gaps reach 2.2 eV, it fell short of all 14 measured coefficients, typically by a third. Our checks add no k-points between the lines that a note describes, so a value can occasionally be off by several times what they show, above all where many bands cross near an edge, as in a supercell."}, "notes": ["Each mass is that of one parabolic band with as many electrons and the same conductivity or Seebeck coefficient.", "The values without an axis are for grains of all orientations side by side.", "While one sign of carrier conducts, the coefficient depends on how the relaxation time changes with energy, and not on its length. The second set of values has scattering in proportion to the density of states, which in doped crystals missed measurements by more, nearly always falling short, and sometimes had the wrong sign.", "The highest power factor is sought among the dopings of 10¹⁷ to 10²¹ per cm³ that give the coefficient the carriers' own sign, and leave the Fermi level within 0.5 eV of the gap.", "Doping only moves the Fermi level in the static crystal's bands, which is crude at 10²¹ per cm³. Phonon drag and polarons are left out, and whether the crystal can be so doped or so heated isn't calculated.", "The remaining notes are on the crystal's structure and ground state.", "The gap in r²SCAN is typically 20 to 30% too narrow, by our tests."], "caution": "Some of these results are doubtful; see the notes after them.", "values": {"net_doping_per_cm3": [1e+18, 1e+19, 1e+20, 1e+21], "seebeck_coefficient_microvolt_per_K": {"300 K": [-256, -93, -26, null], "600 K": [-341, -156, -51, null], "900 K": [-394, -204, -74, null]}, "seebeck_coefficient_with_scattering_by_density_of_states_microvolt_per_K": {"300 K": [-211, -60, -10, null], "600 K": [-292, -112, -20, null], "900 K": [-340, -153, -31, null]}, "seebeck_coefficient_by_axis_microvolt_per_K": {"a": {"300 K": [-257, -96, -25, null], "600 K": [-346, -164, -49, null], "900 K": [-401, -212, -73, null]}, "c": {"300 K": [-255, -88, -31, null], "600 K": [-330, -141, -56, null], "900 K": [-378, -188, -76, null]}}, "conductivity_over_relaxation_time_1e18_per_ohm_m_s": {"300 K": [0.17, 1.6, 11, null], "600 K": [0.16, 1.5, 11, null], "900 K": [0.15, 1.4, 11, null]}, "conductivity_over_relaxation_time_by_axis_1e18_per_ohm_m_s": {"a": {"300 K": [0.17, 1.6, 12, null], "600 K": [0.16, 1.5, 12, null], "900 K": [0.15, 1.4, 12, null]}, "c": {"300 K": [0.19, 1.8, 9.0, null], "600 K": [0.17, 1.5, 8.9, null], "900 K": [0.14, 1.3, 8.8, null]}}, "fermi_level_above_the_conduction_band_bottom_eV": {"300 K": [0.0, 0.1, 0.42, null], "600 K": [-0.08, 0.08, 0.42, null], "900 K": [-0.17, 0.04, 0.41, null]}, "conductivity_mass_in_electron_masses": {"300 K": [0.16, 0.17, 0.26, null], "600 K": [0.18, 0.19, 0.26, null], "900 K": [0.19, 0.2, 0.26, null]}, "seebeck_mass_in_electron_masses": {"300 K": [0.15, 0.15, 0.19, null], "600 K": [0.15, 0.15, 0.19, null], "900 K": [0.15, 0.15, 0.18, null]}, "highest_power_factor_over_relaxation_time_1e10_W_per_m_K2_s": {"300 K": 1.5, "600 K": 3.7, "900 K": 6.3}, "doping_at_that_power_factor_per_cm3": {"300 K": 5e+18, "600 K": 1e+19, "900 K": 2e+19}, "seebeck_coefficient_at_that_power_factor_microvolt_per_K": {"300 K": -140, "600 K": -154, "900 K": -142}, "gap_of_these_bands_eV": 2.33}, "structure": {"cell": {"a": 3.962, "c": 32.532}, "sites": [["Zn", "1a", 0, 0, 0], ["Zn", "1a", 0, 0, 0.1954], ["Zn", "1a", 0, 0, 0.3905], ["Zn", "1a", 0, 0, 0.5936], ["Zn", "1a", 0, 0, 0.7967], ["Zn", "1b", "1/3", "2/3", 0.0934], ["Zn", "1b", "1/3", "2/3", 0.2888], ["Zn", "1b", "1/3", "2/3", 0.4921], ["Zn", "1b", "1/3", "2/3", 0.6952], ["Zn", "1b", "1/3", "2/3", 0.8982], ["Se", "1a", 0, 0, 0.1197], ["Se", "1a", 0, 0, 0.3151], ["Se", "1a", 0, 0, 0.5182], ["Se", "1a", 0, 0, 0.7213], ["Se", "1a", 0, 0, 0.9243], ["Se", "1b", "1/3", "2/3", 0.4166], ["Se", "1b", "1/3", "2/3", 0.6197], ["Se", "1b", "1/3", "2/3", 0.8228], ["S", "1b", "1/3", "2/3", 0.0215], ["S", "1b", "1/3", "2/3", 0.2169]], "relaxed_in": "r²SCAN", "starting_structure": "a calculated one from the Alexandria database"}, "ground_state": {"method": "r²SCAN", "program": "dft", "energy_above_hull_meV_per_atom": 12, "magnetic_order": "none"}, "notes_on_the_results": {"notes": ["The bands are r²SCAN's, corrected by a fit to HSE06's own levels at 34 k-points. Near the edges the fit misses a point that is left out of it by about 2 meV, on average.", "The bands have a gap of 2.33 eV, against a gap of 1.80 eV in r²SCAN with spin–orbit coupling.", "The sums count the calculated bands' states within 1.2 eV of the band edges, with BoltzTraP2's limit on the Fermi function's argument (fd._FD_XMAX) set to 60. For the second set, our script finds the mean squared velocity at each energy in bins of 0.005 meV, on up to eight randomly shifted k-meshes.", "BoltzTraP2 interpolated the bands from 225 k-points that symmetry leaves distinct, and misses further points near the edges by about 1 meV. The crystal's lattice planes lie up to 32.5 Å apart, so each k-point near a band edge was put on a line of 16 across the zone, at right angles to those planes. As a check, the sums were repeated with lines of half as many, and with a Fourier series that is smoother from one line to the next, each time with other random shifts. That changes the given tables of Seebeck coefficients and conductivities by 2% or less, with a coefficient's size taken as at least 86 μV/K and at most 500.", "A null Seebeck coefficient at one doping is where the Fermi level would lie over 0.5 eV beyond the gap, which wasn't calculated."]}, "run_times": {"this_property": ["r²SCAN+SOC single point with band energies, 5 runs (20 atoms, 36 k-points): from 12 s (bands at 3 k-points) to 60 s (bands at 13 k-points) on 16 vCPUs, summing to 3.4 min.", "Gaussian-process model of a hybrid's correction to the bands, 3 runs: 1 to 2 s each on 4 vCPUs (AMD EPYC), summing to 4 s.", "HSE06+SOC single point with band energies, 5 runs (20 atoms, 25 k-points, light settings): from 24 min to 29 min (both of those: bands at 6 k-points) on 16 vCPUs (Intel Xeon), summing to 2.3 h.", "r²SCAN+SOC single point with band energies, 4 runs (20 atoms, 36 k-points): from 74 s (bands at 47 k-points) to 3.0 min (bands at 46 k-points) on 16 vCPUs (Intel Xeon), summing to 9.8 min.", "BoltzTraP2, band interpolation and Boltzmann transport, 3 runs (20 atoms, 48 bands): from 72 s (121 irreducible k-points) to 3.4 min (225 irreducible k-points) on 4 vCPUs (AMD EPYC), summing to 7.8 min.", "Together these used 40 vCPU-hours."]}}